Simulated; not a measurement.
{"material": "amorphous Si₇₁P₁₉Sr₁₀ oxide", "family": "silicate glasses and oxynitrides", "design": {"base": "Si", "second": "P", "second_percent": 19, "third": "Sr", "third_percent": 10, "fourth": null, "fourth_percent": 0, "nitrogen": 0}, "nominal_atomic_percent": {"O": 66.61, "P": 6.34, "Si": 23.71, "Sr": 3.34}, "method": "The learned potential PET-MAD-S 1.6 cooled 6 melts of about 97 atoms (starting temperature 4000 to 4400 K) at 88 to 96 K/ps, with its pressure corrected to DFT's, to 45% of their starting temperature, and then to 300 K in a few ps. r²SCAN+rVV10 then relaxed each glass's atoms and volume at 0 K. Springs kept the hot anions from pairing. So fast a quench leaves more disorder than a real glass has, and the composition may really crystallise or unmix. VASP then calculated the cells in r²SCAN+rVV10 at one k-point, without spin. A cell counts as relaxed if no force is over 0.15 eV/Å. A learned potential proposes how the ions follow a strain or a field, and directions in which it slides are pinned. That can leave one cell's modulus a fifth too high. The moduli are Voigt's averages, an upper bound. Neighbours are counted within 1.32 times the cation's usual distance to its three nearest anions, and their means are over the cations. The mean bond length averages each kind of bond's median. The formation energy is from the elements' crystals and molecules, whose runs had their own cutoff and k-meshes, with no correction. The electrons' responses are plain r²SCAN's. The spectrum is of independent electrons on a finer mesh, with the empty bands raised by HSE06's shift. Tauc's line is fitted where α is 30,000 to 200,000 per cm, and no gap is given where it ends well below the cells' lowest transitions. The index is at 633 nm, from ε∞ in a finite field, with that spectrum's dispersion.", "check_against_measurements": {"summary": "Against measurements on dense films and bulk glasses of oxides and oxynitrides, this method's mean error, and its root-mean-square error in a change, were: density 1% low and 5% (45 cases); Young's modulus 18% low and 21% (29 cases); index 1% high and 3% (34 cases); dielectric constant κ 3% low and 37% (76 cases); Tauc gap 13% low and 23% (31 cases, and 1 with no value). Over amorphous materials of all sorts, they were 1% high and 2% for 50 bond lengths, and 1% high and 13% for 53 coordination numbers. No formation energy or thermal conductivity was compared.", "properties": {"density": {"bar": "met", "least_change_taken_as_resolved": "12%"}, "Young's modulus": {"bar": "missed, with an error in a change of 21% (23% among films), against a bar of 11% and 64% for predicting no change", "least_change_taken_as_resolved": "26%"}, "refractive index": {"bar": "missed, with an error in a change of 4.1% among films, against a bar of 3.5% and 19% for predicting no change", "least_change_taken_as_resolved": "7%"}, "dielectric constant κ": {"bar": "missed, with an error in a change of 37% (45% among films), against a bar of 15% and 90% for predicting no change", "least_change_taken_as_resolved": "57%"}, "Tauc gap": {"bar": "missed, with an error in a change of 23%, against a bar of 9% and 39% for predicting no change", "least_change_taken_as_resolved": "26%"}, "mean bond length": {"bar": "missed, with an error in a change of 2.7% among films, against a bar of 2% and 22% for predicting no change", "least_change_taken_as_resolved": "4%"}, "mean coordination number": {"bar": "missed, with an error in a change of 13% (15% among films), against a bar of 10% and 69% for predicting no change", "least_change_taken_as_resolved": "17%"}}}, "density_g_per_cm3": {"mean": 2.534, "standard_error": 0.031, "cells": 6}, "youngs_modulus_gpa": {"mean": 57.726, "standard_error": 3.587, "cells": 6}, "refractive_index": {"mean": 1.507, "standard_error": 0.008, "cells": 4}, "static_dielectric_constant": {"mean": 4.825, "standard_error": 0.103, "cells": 4}, "tauc_gap_ev": {"mean": 7.198, "standard_error": 0.056, "cells": 4}, "mean_coordination": {"mean": 4.251, "standard_error": 0.032, "cells": 6}, "mean_bond_length_angstrom": {"mean": 1.752, "standard_error": 0.013, "cells": 6}, "formation_energy_ev_per_atom": {"mean": -2.877, "standard_error": 0.007, "cells": 6}, "reuss_lower_bound_on_youngs_modulus_gpa": 49.391, "neighbours": {"O": {"P": {"number": 0.371, "median_distance_angstrom": 1.554}, "Si": {"number": 1.443, "median_distance_angstrom": 1.621}, "Sr": {"number": 0.322, "median_distance_angstrom": 2.565}}, "P": {"O": {"number": 4.0, "median_distance_angstrom": 1.554}}, "Si": {"O": {"number": 4.029, "median_distance_angstrom": 1.621}}, "Sr": {"O": {"number": 6.25, "median_distance_angstrom": 2.565}}}, "spectrum": {"note": "Near and below the gap it includes the defect states that so fast a quench leaves.", "photon_energy_ev": [6.2, 6.7, 7.2, 7.7, 8.2, 8.7, 9.2, 9.7, 10.2], "epsilon_2": [0.007, 0.019, 0.043, 0.085, 0.177, 0.297, 0.545, 0.834, 1.258]}, "notes_on_the_results": {"remarks": ["HSE06's highest filled and lowest empty levels at Γ, which may be a defect's, lie 6.03, 5.78, 5.87, 4.87 eV apart in the cells. It puts the six levels on each side of the gap 1.10 eV further apart, on average, than r²SCAN does.", "Tauc's line is fitted to the cells' mean r²SCAN spectrum of independent electrons, raised by that much, where α is 30,000 to 200,000 cm⁻¹. α first reaches 10,000 cm⁻¹ at 7.25 eV and 100,000 cm⁻¹ at 8.95 eV.", "The cells' own indices are 1.504, 1.523, 1.514, 1.488, and those cells' mean density is 2.550 g/cm³."]}, "run_times": ["melt and quench on the learned potential PET-MAD-S 1.6 (with VASP's single points, to correct its pressure), 6 runs (96 to 99 atoms): 5,105 to 5,728 s each on 4 vCPUs (AMD EPYC).", "r²SCAN+rVV10 relaxation in VASP, 6 runs (96 to 99 atoms): 300 to 1,706 s each on 16 vCPUs (AMD EPYC, Intel Xeon).", "r²SCAN response to a field in VASP, 4 runs (96 to 99 atoms): 1,014 to 1,768 s each on 16 vCPUs (AMD EPYC, Intel Xeon).", "r²SCAN response to a field in VASP (again, by damped steps, as the Born charges had missed their sum rule), 2 runs (96 to 99 atoms): 2,434 to 2,601 s each on 16 vCPUs (AMD EPYC).", "r²SCAN+rVV10 force constants in VASP, 4 runs (96 to 99 atoms): 698 to 937 s each on 16 vCPUs (AMD EPYC, Intel Xeon).", "r²SCAN+rVV10 elastic constants in VASP, 6 runs (96 to 99 atoms): 814 to 1,401 s each on 16 vCPUs (AMD EPYC, Intel Xeon).", "HSE06 levels in VASP, 4 runs (96 to 99 atoms): 131 to 195 s each on 16 vCPUs (AMD EPYC, Intel Xeon).", "r²SCAN optical spectrum in VASP, 4 runs (96 to 99 atoms): 358 to 763 s each on 16 vCPUs (AMD EPYC, Intel Xeon)."]}